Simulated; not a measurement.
{"material": "amorphous SiO₂/largely crystalline HfO₂ with an oxide layer of 50% Ac and 50% Sn", "family": "dipole layers between amorphous silica and largely crystalline hafnia", "design": {"dopant": "Ac", "codopant": "Sn", "share": 50}, "added_cations_1e14_per_cm2": {"Ac": 3.63, "Sn": 3.63}, "method": "Learned potentials made this structure. NEP89 quenched the two films, and PET-MAD relaxed them, and then, with every mass set to 25 u, melted the middle of the stack at 5000 K, held it at 3200 K for 4.5 ps, cooled it to 1400 K in 9 ps and then to 100 K, and relaxed it. r²SCAN at 500 eV (PAW, Γ point, dipole correction) then relaxed it for up to 12 steps, towards 0.12 eV/Å. Atoms tagged 0 stayed where the potentials put them, and those tagged 2 moved as one body. The undoped stacks' and crystalline oxides' values were calculated beforehand in the DFT code, with the same PAW files. A threshold shift is the vacuum step of a blank, which is the same stack with a layer of HfO₂, less this stack's.", "check_against_measurements": "This method missed its check: for six elements, differences between mean shifts were 0.32 V off, where 0.25 was allowed and predicting no change gives 0.44. That supports a large change's direction, and not its size. The other quantities are unchecked. No measured shift was compared for Ac. No measured shift was compared for Sn.", "limits": "There is no silicon channel, gate metal or fixed charge, and the layer was put at the interface by hand. The potentials have no explicit long-range electrostatics. PET-MAD's energies favour large dipoles more than r²SCAN's do, so it probably exaggerates differences between layers. The slab's free faces can set its gap. The melt's height is fixed by an assumed volume for each oxide, which the added thickness mostly repeats.", "note": "This is one small glass. Its step scatters from glass to glass by 0.6 to 1.2 V, depending on the layer, so only the mean of many is a prediction. A state's shares are as the DFT code divides it among the atoms, and another division would give other shares.", "zero_of_the_shifts": "The blank only adds HfO₂ to HfO₂, which should shift nothing, yet its vacuum step lies 0.26 ± 0.05 V from that of the stack with no layer, for an unknown cause. So the zero of these shifts is unsure by about that much, and those from the blank were mostly more negative than the measured ones.", "threshold_shift_of_all_cells_V": {"mean": -0.503, "standard_error": 0.077, "cells": 111, "mean_from_the_stack_with_no_layer": -0.244}, "r2SCAN": {"vacuum_step_hafnia_less_silica_eV": 0.164, "slab_gap_eV": 1.839, "highest_filled_state_shares": {"O": 0.96, "Si": 0.0, "Hf": 0.04, "Ac": 0.0, "Sn": 0.0}, "lowest_empty_state_shares": {"O": 0.61, "Si": 0.05, "Hf": 0.0, "Ac": 0.01, "Sn": 0.32}, "threshold_shift_V": -1.657, "largest_force_left_eV_per_angstrom": 1.572, "dopants": {"Ac": {"effective_coordination_number": 5.14, "oxygen_bond_angstrom": 2.519, "share_of_its_oxygens_on_Si": 0.38, "share_of_its_oxygens_on_Hf": 0.71}, "Sn": {"effective_coordination_number": 4.29, "oxygen_bond_angstrom": 1.988, "share_of_its_oxygens_on_Si": 0.75, "share_of_its_oxygens_on_Hf": 0.12}}, "Si_O_Si_bridges": 39, "oxygens_on_one_Si": 18, "O_O_bonds": 0}, "HSE06_on_that_structure": {"vacuum_step_hafnia_less_silica_eV": 0.144, "slab_gap_eV": 2.871}, "structure_from_the_learned_potentials": {"cell_angstrom": [10.5, 10.5, 30.0], "elements": "O Si Si O O Si Si O O Si O O Si O O O O O Si O O O O O O O O O Si O O Si O O O Si Si O O O Si O O O Si O O Si O O Si Si Si O Si O O O O Si O O Si Si Si O Si Si O O O O Hf Hf O Hf Hf O O O Hf Hf O O O O O O O O O O Hf O O O Hf Hf Hf O O O O O O Hf O Hf O O O O O O O O O Hf Hf Hf O O O Hf O O O Hf O O Hf Hf Hf O O Hf O O Hf O O Hf O Hf Ac O O Sn O Sn O O O O O O O O O Ac Ac Sn O Sn Ac O", "tags": "1000101111101001001100001010101011101111000010000101110001101010001001101211121122121222121222211212211122211212112222212111111212112122221111221111111111111111111111", "positions_angstrom": [[10.475, 0.155, 10.155], [2.773, 7.508, 6.372], [5.548, 6.995, 7.176], [3.584, 1.217, 8.117], [2.564, 0.989, 10.472], [3.217, 6.475, 8.883], [0.181, 4.161, 10.414], [3.375, 3.092, 12.669], [4.76, 10.178, 10.068], [6.224, 9.661, 10.633], [8.22, 2.435, 9.616], [2.497, 7.604, 7.972], [3.076, 4.453, 11.801], [8.548, 8.969, 6.214], [0.393, 4.509, 6.951], [4.786, 9.858, 18.837], [6.854, 7.806, 7.688], [10.115, 5.268, 9.314], [3.97, 1.03, 9.656], [1.424, 8.776, 12.431], [9.142, 8.653, 8.785], [6.147, 5.694, 6.415], [2.276, 0.732, 5.985], [8.913, 0.657, 7.752], [0.348, 6.486, 11.812], [10.33, 0.14, 5.607], [4.034, 0.046, 15.714], [8.212, 4.478, 7.658], [5.674, 10.454, 15.623], [4.796, 1.503, 5.835], [9.348, 4.072, 11.4], [2.027, 4.667, 6.905], [2.775, 6.887, 10.494], [6.331, 9.012, 15.259], [4.935, 2.238, 10.153], [0.05, 9.358, 9.205], [5.373, 3.78, 9.896], [6.27, 8.064, 10.678], [6.339, 10.001, 12.251], [10.186, 8.018, 14.335], [6.69, 4.342, 7.115], [7.545, 0.778, 5.491], [4.416, 7.71, 6.22], [2.776, 3.269, 6.495], [0.936, 1.345, 10.716], [5.593, 3.934, 8.258], [2.401, 5.958, 5.937], [9.656, 5.201, 7.766], [9.346, 6.672, 7.156], [7.712, 2.173, 12.23], [8.824, 0.057, 6.219], [0.168, 9.347, 13.503], [1.439, 7.571, 11.251], [0.8, 8.209, 9.958], [1.202, 10.078, 6.312], [2.55, 5.073, 8.393], [4.798, 6.534, 8.537], [6.402, 0.585, 16.936], [4.182, 4.656, 10.587], [6.364, 1.635, 6.248], [6.721, 4.146, 10.731], [6.475, 1.238, 7.83], [8.005, 3.18, 11.058], [3.366, 1.736, 6.602], [7.773, 1.135, 8.814], [0.888, 9.844, 7.903], [10.382, 4.987, 15.84], [8.456, 7.984, 7.48], [6.737, 3.186, 6.003], [0.916, 10.382, 14.499], [7.386, 10.481, 9.872], [1.851, 8.677, 5.719], [4.671, 3.187, 20.262], [4.658, 2.22, 24.083], [8.12, 4.568, 18.881], [8.163, 3.215, 20.323], [1.209, 8.543, 20.381], [2.907, 1.071, 24.507], [9.316, 5.342, 14.616], [2.93, 4.621, 20.884], [2.904, 10.137, 22.98], [6.41, 10.136, 22.978], [1.195, 4.577, 18.877], [4.657, 3.472, 22.501], [9.303, 9.859, 12.775], [6.41, 8.763, 24.448], [9.908, 8.762, 24.459], [8.168, 8.724, 22.497], [8.184, 9.783, 18.788], [2.905, 6.324, 24.508], [1.935, 2.373, 14.937], [4.658, 0.748, 22.692], [9.905, 4.882, 22.984], [8.157, 6.0, 22.688], [6.408, 1.071, 24.506], [2.8, 2.2, 19.939], [8.146, 8.459, 20.362], [4.657, 7.47, 24.08], [2.92, 5.953, 19.286], [1.149, 8.724, 22.497], [8.16, 3.474, 22.499], [9.851, 9.901, 20.842], [6.4, 7.364, 20.565], [8.12, 1.853, 18.717], [1.156, 0.751, 22.691], [2.904, 4.883, 22.986], [4.656, 5.998, 22.693], [1.212, 3.331, 20.41], [6.387, 4.607, 20.794], [6.409, 3.512, 24.454], [1.25, 7.084, 18.87], [8.159, 0.751, 22.688], [2.922, 9.806, 20.875], [5.052, 2.097, 18.501], [1.156, 3.473, 22.504], [2.903, 8.763, 24.448], [6.407, 6.322, 24.507], [8.159, 2.218, 24.082], [6.407, 4.884, 22.983], [6.343, 5.908, 19.087], [4.658, 8.723, 22.497], [1.437, 5.218, 15.448], [8.132, 7.127, 18.71], [6.447, 0.602, 19.073], [9.896, 7.367, 20.545], [10.101, 2.102, 20.264], [9.893, 4.625, 20.827], [8.159, 7.47, 24.079], [2.925, 7.311, 20.746], [9.903, 3.51, 24.458], [0.071, 1.658, 15.502], [9.818, 0.515, 19.026], [1.154, 7.471, 24.081], [4.613, 4.627, 18.864], [9.904, 6.318, 24.509], [9.907, 10.132, 22.982], [9.907, 1.067, 24.509], [1.155, 5.999, 22.693], [4.624, 8.552, 20.366], [4.565, 7.12, 18.818], [6.456, 9.881, 20.828], [9.955, 5.912, 19.095], [2.907, 3.513, 24.459], [1.156, 2.217, 24.086], [3.002, 0.827, 13.403], [9.889, 6.0, 17.007], [0.464, 2.655, 9.834], [5.746, 7.71, 12.684], [8.767, 1.208, 14.894], [7.73, 0.56, 13.347], [7.562, 6.996, 13.349], [6.026, 1.028, 14.399], [6.408, 2.072, 20.601], [0.337, 1.12, 17.341], [3.083, 5.503, 13.052], [1.064, 9.871, 18.904], [4.494, 3.702, 15.569], [1.602, 4.431, 11.12], [0.913, 1.468, 12.292], [6.438, 3.2, 16.639], [2.98, 0.618, 17.982], [9.444, 6.598, 13.14], [6.527, 5.678, 16.987], [2.89, 4.157, 14.598], [7.843, 7.366, 16.195], [9.99, 3.462, 16.131]]}, "structure_after_r2SCAN": {"cell_angstrom": [10.5, 10.5, 30.0], "elements": "O Si Si O O Si Si O O Si O O Si O O O O O Si O O O O O O O O O Si O O Si O O O Si Si O O O Si O O O Si O O Si O O Si Si Si O Si O O O O Si O O Si Si Si O Si Si O O O O Hf Hf O Hf Hf O O O Hf Hf O O O O O O O O O O Hf O O O Hf Hf Hf O O O O O O Hf O Hf O O O O O O O O O Hf Hf Hf O O O Hf O O O Hf O O Hf Hf Hf O O Hf O O Hf O O Hf O Hf Ac O O Sn O Sn O O O O O O O O O Ac Ac Sn O Sn Ac O", "tags": "1000101111101001001100001010101011101111000010000101110001101010001001101211121122121222121222211212211122211212112222212111111212112122221111221111111111111111111111", "positions_angstrom": [[10.412, 0.127, 10.17], [2.773, 7.508, 6.372], [5.548, 6.995, 7.176], [3.584, 1.217, 8.117], [2.522, 0.954, 10.452], [3.217, 6.475, 8.883], [0.233, 4.144, 10.379], [3.387, 2.802, 12.578], [4.718, 10.151, 10.102], [6.202, 9.73, 10.625], [8.239, 2.378, 9.687], [2.497, 7.604, 7.972], [3.126, 4.224, 11.812], [8.548, 8.969, 6.214], [0.393, 4.509, 6.951], [5.096, 8.881, 18.687], [6.854, 7.806, 7.688], [10.115, 5.268, 9.314], [3.937, 1.031, 9.66], [1.327, 8.623, 12.379], [9.142, 8.653, 8.785], [6.147, 5.694, 6.415], [2.276, 0.732, 5.985], [8.913, 0.657, 7.752], [0.411, 6.328, 11.62], [10.33, 0.14, 5.607], [4.214, -0.641, 15.441], [8.212, 4.478, 7.658], [5.824, 9.784, 15.384], [4.796, 1.503, 5.835], [9.416, 4.052, 11.421], [2.027, 4.667, 6.905], [2.82, 6.877, 10.469], [6.386, 8.422, 14.47], [4.988, 2.174, 10.124], [0.05, 9.358, 9.205], [5.393, 3.738, 9.887], [6.327, 8.1, 10.825], [6.534, 10.144, 12.204], [10.193, 7.544, 14.208], [6.69, 4.342, 7.115], [7.545, 0.778, 5.491], [4.416, 7.71, 6.22], [2.776, 3.269, 6.495], [0.895, 1.316, 10.712], [5.593, 3.934, 8.258], [2.401, 5.958, 5.937], [9.656, 5.201, 7.766], [9.346, 6.672, 7.156], [7.655, 2.298, 12.323], [8.824, 0.057, 6.219], [0.059, 8.972, 13.511], [1.446, 7.482, 11.164], [0.818, 8.185, 9.906], [1.202, 10.078, 6.312], [2.55, 5.073, 8.393], [4.798, 6.534, 8.537], [6.695, -0.839, 16.682], [4.187, 4.554, 10.582], [6.364, 1.635, 6.248], [6.758, 4.156, 10.673], [6.475, 1.238, 7.83], [8.02, 3.21, 11.079], [3.366, 1.736, 6.602], [7.773, 1.135, 8.814], [0.888, 9.844, 7.903], [10.725, 4.593, 15.869], [8.456, 7.984, 7.48], [6.737, 3.186, 6.003], [0.755, 10.069, 14.442], [7.365, 10.415, 9.777], [1.851, 8.677, 5.719], [4.956, 2.277, 20.14], [4.941, 1.338, 23.945], [8.251, 3.594, 18.67], [8.43, 2.304, 20.169], [1.503, 7.652, 20.253], [3.19, 0.189, 24.369], [9.837, 4.595, 14.439], [3.25, 3.718, 20.732], [3.188, 9.255, 22.842], [6.693, 9.254, 22.84], [1.503, 3.707, 18.759], [4.941, 2.591, 22.363], [9.026, 9.457, 12.95], [6.693, 7.881, 24.31], [10.191, 7.88, 24.321], [8.452, 7.843, 22.358], [8.484, 8.776, 18.592], [3.188, 5.442, 24.37], [2.091, 1.993, 14.957], [4.941, -0.134, 22.554], [10.188, 4.0, 22.846], [8.44, 5.119, 22.55], [6.692, 0.189, 24.368], [3.089, 1.325, 19.829], [8.437, 7.581, 20.311], [4.94, 6.588, 23.942], [3.211, 5.052, 19.18], [1.432, 7.842, 22.358], [8.443, 2.593, 22.361], [10.102, 9.03, 20.704], [6.661, 6.51, 20.529], [8.397, 0.869, 18.554], [1.44, -0.13, 22.553], [3.187, 4.002, 22.848], [4.939, 5.116, 22.555], [1.487, 2.447, 20.288], [6.657, 3.708, 20.693], [6.692, 2.63, 24.316], [1.551, 6.183, 18.75], [8.443, -0.131, 22.55], [3.185, 8.938, 20.637], [5.339, 1.108, 18.281], [1.439, 2.591, 22.366], [3.186, 7.882, 24.31], [6.69, 5.441, 24.369], [8.443, 1.336, 23.944], [6.69, 4.003, 22.845], [6.622, 5.053, 19.085], [4.942, 7.841, 22.358], [1.782, 4.875, 15.531], [8.429, 6.154, 18.806], [6.712, -0.336, 18.897], [10.232, 6.479, 20.464], [10.376, 1.225, 20.131], [10.142, 3.744, 20.637], [8.442, 6.588, 23.941], [3.187, 6.412, 20.632], [10.186, 2.628, 24.32], [0.295, 1.347, 15.688], [10.085, -0.385, 18.925], [1.437, 6.589, 23.942], [4.974, 3.668, 18.671], [10.187, 5.437, 24.37], [10.191, 9.25, 22.844], [10.19, 0.185, 24.371], [1.438, 5.117, 22.554], [4.887, 7.651, 20.256], [4.846, 6.189, 18.757], [6.78, 9.024, 20.663], [10.282, 5.076, 19.002], [3.19, 2.631, 24.321], [1.44, 1.335, 23.948], [2.894, 0.471, 13.34], [10.1, 5.663, 16.895], [0.434, 2.618, 9.803], [7.053, 8.121, 12.676], [8.891, 1.346, 15.008], [7.975, 0.733, 13.443], [7.883, 6.382, 12.974], [6.271, 0.603, 14.515], [6.674, 1.17, 20.408], [0.656, 0.457, 17.349], [3.168, 5.212, 13.086], [1.229, 8.911, 18.697], [4.768, 3.284, 15.351], [1.667, 4.294, 11.089], [0.78, 1.372, 12.279], [6.586, 2.762, 16.718], [3.217, -0.332, 18.001], [9.743, 5.937, 13.086], [6.79, 5.172, 16.96], [3.12, 3.768, 14.568], [8.017, 7.051, 16.553], [10.437, 3.132, 16.438]]}, "run_times": ["melt and quench of 2 cells with the learned potential PET-MAD, 64 runs (166 atoms): 2,729 to 7,114 s each on 4 vCPUs (AMD EPYC, Intel Xeon).", "r²SCAN relaxation, 127 runs (166 atoms): 375 to 3,554 s each on 16 vCPUs (AMD EPYC, Intel Xeon).", "HSE06 single point, 3 runs (166 atoms): 745 to 1,917 s each on 16 vCPUs (AMD EPYC, Intel Xeon)."]}